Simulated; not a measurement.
{"fragment": "Br", "formula": "Br", "covered_by": "Si*, 28 in the cell, or 20.7 a nm²", "face": "Mo₃Si(110)", "about": "Part of a network of reactions for the thermal atomic layer deposition of Mo3Si on itself. The slab was cut from the crystal at rev-vdW-DF2's lattice (a = 4.891 Å), and is 6.7 Å thick, with its lowest 44% of atoms held and Si outermost. In rev-vdW-DF2 it had the lowest surface energy of 15 endings of 5 low-index faces that aren't polar, each in its smallest cell, at chemical potentials midway between those of the film's equilibria with its two neighbouring solids. In rev-vdW-DF2's tests of this slab with Cl, CO and an adatom, a finer k-mesh than the energies' moved an energy of adsorption by up to 0.008 eV (0.5%), a wider cell (where the site was the same) by 0.005 eV (0.3%), and more held layers by 0.05 eV (3.1%), where the percentages are of those energies' mean size.", "method": "Plane-wave PAW DFT in our DFT code. rev-vdW-DF2 made the structures and vibrations, from starts that learned potentials proposed, and r²SCAN+rVV10, optB88-vdW and RPBE are single points on those structures. optB88-vdW is close kin to rev-vdW-DF2, so their agreement shows little. RPBE has no dispersion, so it binds large fragments too weakly, to the slab and to each other. A star marks what is adsorbed. Energies are electronic, with no zero-point energy unless they say so. PET-MAD ran with D3 dispersion. The slab is Mo48Si24, with its lowest 32 atoms held, in a cell of 1.35 nm² by 25 Å, with a dipole correction. Its k-mesh is 2×2 shifted for structures and 3×3 shifted for energies, which are extrapolated from a Gaussian smearing of 0.2 eV. Each energy had a search for lower electronic states. rev-vdW-DF2's also tested for a magnet, and the other methods have spin only where it found one. In a bond or a structure the slab's atoms are marked (s) and the layer's (l), and z is from the slab's highest atom under the layer alone. Atoms count as bonded within 1.22 times the sum of their covalent radii plus 0.1 Å, and hollows of different stacking aren't told apart. Wavenumbers are with the slab held still, so by the reduced mass the stretch of a bond to one of its atoms is too low, by up to about half where that atom is much the lighter. The layer is held still too, so the stretch of a heavy atom's bond to one of its light atoms can be several times too low. The layer serves as the surface. Its atoms stay near their places in the lowest arrangement found in which all touch the slab, and none of the slab's moves by over about 1.8 Å. Each energy is taken against that layer alone. Whatever the equation names is added to the whole layer. Whether such a layer would form, or last at a process's temperature, isn't tested here.", "the_layer_alone_in_rev-vdW-DF2": {"copies_by_their_bonds": {"Si to 2 Mo and 2 Si": 8, "Si to 1 Si": 8, "Si to 3 Mo and 3 Si": 4, "Si to 1 Mo": 4, "Si to 3 Mo and 1 Si": 4}, "contacts_of_bonding_length_between_copies": {"Si–Si": 60}}, "known_errors": ["Against 9 binding energies of H, O and small molecules on Ru, Rh and Ir, derived from measurements, the mean absolute error was 0.33 eV (29% of the mean size) in rev-vdW-DF2, 0.49 (43%) in r²SCAN+rVV10, 0.33 (29%) in optB88-vdW and 0.29 (25%) in RPBE. In rev-vdW-DF2, all of them were too strong. RPBE's error is mostly that of NH₃ and two alkanes, which it binds too weakly or not at all. In rev-vdW-DF2, 7 differences between them of over 0.2 eV (0.61 on average) were 25% off, and 100% had the right sign. So rev-vdW-DF2 missed our pass mark (0.2 eV and 25%, with differences under 50% off and 85% right in sign). Trends between faces are barely tested. No measured case had a halogen, a precursor or a large ligand, or was on Mo or a compound.", "That check is of clean faces. Among spectators only two values were checked, water's binding among O on Ru and CO's barrier to burning among O on Rh (with 0.44 of a layer, against the measured 0.5), and the mean absolute error was 0.18 eV (20% of the mean size) in rev-vdW-DF2, 0.33 (37%) in r²SCAN+rVV10, 0.18 (21%) in optB88-vdW and 0.27 (30%) in RPBE. These are too few for a pass.", "A lower arrangement may exist. A fragment that is no step's reactant has seldom had such a start.", "Of 161 random states and tops on covered faces, a search twice as long from another seed found one lower by over 0.1 eV for 29 (18%), by 1.12 eV at most, and only a higher one for 25. It found one for 1 of the 2 that had none.", "In 14 random cases with no spin in the narrower cells, VASP's r²SCAN+rVV10 gave the saddles' heights over their two ends within 0.008 eV of this program's on average (1.0% of their mean size), and 0.04 eV at worst."], "search": "The learned potential PET-MAD relaxed 32 starts. Another learned potential relaxed the lowest again, with more starts. DFT relaxed 5 of the proposed structures.", "reaction": "Br(g) → Br*", "its_energy_eV": {"covered": {"r²SCAN+rVV10": -3.66, "optB88-vdW": -3.84, "RPBE": -3.31, "signs": "agree"}, "clean": {"rev-vdW-DF2": -2.94, "r²SCAN+rVV10": -2.97, "optB88-vdW": -2.93, "RPBE": -2.44}}, "rise_from_the_clean_face_eV": {"r²SCAN+rVV10": -0.7, "optB88-vdW": -0.91, "RPBE": -0.87, "signs": "agree"}, "in_rev-vdW-DF2": {"bonded": "Br to 1 Si", "bonded_on_the_clean_face": "Br to 1 Mo and 1 Si", "bonds_to_the_slab_Å": {"Br1–Si(l)": [2.3]}, "bader_charge_e": -0.63, "work_function_eV": {"the_layer_alone": 4.52, "with_it": 4.73}, "structure_Å": "Br1 0.00 0.00 5.18; Si(l) -0.53 -0.73 3.06"}, "doubts": ["Some of these results are doubtful; see the notes after them."], "notes_on_the_results": {"doubts": ["Br* moves an atom of the slab or the layer by 1.59 Å, so it doesn't simply lie on the face as that was cut.", "In rev-vdW-DF2 1 of 5 starts of Br* didn't stay as they were. The lowest of those moved an atom of the surface by 1.6 Å, 0.24 eV above the given state.", "The layer itself may not last. In rev-vdW-DF2 a structure of it in which a copy rose out of contact with the slab lay 0.97 eV lower, and was set aside."]}, "run_times": ["a search for a fragment's layers with the learned potential PET-MAD (104 atoms): 2,033 s on 16 vCPUs (AMD EPYC).", "anneals by molecular dynamics, and relaxations with a learned potential, and not DFT (100 atoms): 120 s on one shared H100.", "relaxations with a learned potential, and not DFT, 2 runs (100 to 101 atoms): 1 to 8 s each on one shared H100.", "rev-vdW-DF2 relaxation of a slab in our DFT code, 9 runs (100 to 101 atoms): 78 to 209 s each on 16 vCPUs (AMD EPYC, Intel Xeon).", "rev-vdW-DF2 single point on a slab in our DFT code, with a search for lower electronic states, 4 runs (100 to 101 atoms): 25 to 391 s each on 16 vCPUs (AMD EPYC).", "a search for a fragment's poses with the learned potential PET-MAD (101 atoms): 82 s on 16 vCPUs (Intel Xeon).", "r²SCAN+rVV10 single point on a slab in our DFT code, with a search for lower electronic states, 2 runs (100 to 101 atoms): 182 to 411 s each on 16 vCPUs (AMD EPYC, Intel Xeon).", "optB88-vdW single point on a slab in our DFT code, with a search for lower electronic states, 2 runs (100 to 101 atoms): 60 to 169 s each on 16 vCPUs (AMD EPYC).", "RPBE single point on a slab in our DFT code, with a search for lower electronic states, 2 runs (100 to 101 atoms): 54 to 55 s each on 16 vCPUs (Intel Xeon).", "rev-vdW-DF2 force constants of an adsorbate by finite differences in our DFT code (101 atoms): 143 s on 16 vCPUs (AMD EPYC)."]}